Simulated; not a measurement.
{"formula": "BaZnCl4", "space_group": "Pnna", "property": "electronic permittivity and Born charges", "method": {"name": "HSE06 perturbation theory, with the ions held, on the structure from r²SCAN+rVV10", "program": "dft", "known_error": "In our tests of HSE06 on 19 crystals without moments, the electronic permittivity was typically 2% from the measured one, and at worst 35% too low."}, "notes": ["The indices and the reflectance, at normal incidence, hold well below the gap and above the vibrations, and the polarisability is by Clausius and Mossotti's relation. A single permittivity is a mean over directions, and the single index and the reflectance follow from the mean electronic permittivity. The principal indices are listed lowest first, and the birefringence is their spread.", "Tensors have x along a and y in the plane of a and b, and a Born tensor is that of the atom at its site's listed position, with a row for each direction of the field. An element's sites are numbered in the structure's order.", "The structure's stability wasn't tested in HSE06.", "The remaining notes are on the crystal's structure and ground state.", "The gap of a halide in r²SCAN+rVV10 is typically 25 to 35% too narrow, by our tests."], "caution": "Some of these results are doubtful; see the notes after them.", "structure": {"cell": {"a": 7.237, "b": 9.762, "c": 9.485}, "sites": [["Ba", "4d", 0.1796, 0.25, 0.25], ["Zn", "4c", 0.25, 0, 0.6786], ["Cl", "8e", 0.0033, 0.5397, 0.314], ["Cl", "8e", 0.163, 0.685, 0.9486]], "relaxed_in": "r²SCAN+rVV10", "starting_structure": "a calculated one from the Materials Project"}, "values": {"electronic_permittivity": 2.83, "refractive_index": 1.68, "principal_refractive_indices": [1.663, 1.683, 1.705], "birefringence": 0.042, "reflectance_below_the_gap": 0.065, "electronic_polarisability_Å3_per_formula_unit": 15.2, "electronic_permittivity_tensor": [[2.91, 0, 0], [0, 2.83, 0], [0, 0, 2.76]], "born_charges_e": [{"site": "Ba", "mean": 2.66, "tensor": [[2.77, 0, 0], [0, 2.66, -0.22], [0, -0.3, 2.54]]}, {"site": "Zn", "mean": 1.93, "tensor": [[2.16, 0.11, 0], [0.12, 1.9, 0], [0, 0, 1.72]]}, {"site": "Cl1", "mean": -1.15, "tensor": [[-1.47, -0.16, -0.24], [-0.19, -1.19, -0.11], [-0.28, -0.11, -0.8]]}, {"site": "Cl2", "mean": -1.14, "tensor": [[-0.99, 0.18, -0.25], [0.19, -1.09, -0.32], [-0.23, -0.31, -1.34]]}]}, "ground_state": {"method": "r²SCAN+rVV10", "program": "dft", "energy_above_hull_meV_per_atom": 0, "magnetic_order": "none"}, "notes_on_the_results": {"notes": ["Those differ slightly, which adds to the error of any difference between the runs, and can by itself fail a check.", "The field's k-mesh was a little too coarse. So HSE06's response is corrected by two thirds of the change that r²SCAN shows from that mesh to a converged one, since HSE06's electronic permittivity changed by about that share in our tests. Uncorrected, the mean electronic permittivity is 2.81."]}, "run_times": {"this_property": ["HSE06 single point (24 atoms, 4 k-points): 19 s on 16 vCPUs (Intel Xeon).", "HSE06 DFPT permittivity and Born charges with their ground state (24 atoms, 4 k-points): 14 min on 16 vCPUs (Intel Xeon).", "r²SCAN DFPT permittivity and Born charges with their ground state (24 atoms, 4 k-points): 43 s on 16 vCPUs (AMD EPYC).", "r²SCAN DFPT permittivity and Born charges with their ground state (24 atoms, 16 k-points, further k-points of its own for the field's response): 25 s on 16 vCPUs (AMD EPYC).", "Together these used 4.2 vCPU-hours."]}}